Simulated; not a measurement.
{"material": "ZrO2 with Y on 6.25% of the cation sites and compensating vacancies on 1.56% of the O sites, as a (001) film at +3% biaxial strain", "series": ["Fluorite oxides with 2 Y on cation sites and 1 anion vacancy, in a cell of 32 formula units, as a (001) film at +3% strain: the host changes", "ZrO2 with 2 X on cation sites and 1 anion vacancy, in a cell of 32 formula units, as a (001) film at +3% strain: the element X changes", "ZrO2 with 2 Y on cation sites and 1 anion vacancy, in a cell of 32 formula units, as a (001) film: the strain changes"], "method": "Plane-wave PAW DFT in our DFT code, with static nuclei, in a neutral periodic cell of 32 formula units, Zr30Y2O63. Structures were searched with the learned potential PET-MAD, which also proposed the steps, and relaxed on r²SCAN+rVV10's forces at the k-point (¼, ¼, ¼). Values in r²SCAN, PBEsol and LDA are each relaxed again in that functional, on its own lattice, and HSE06's are single points on the r²SCAN+rVV10 structures. Energies, gaps and charges are taken on four k-points that include Γ, after a search for lower electronic states, which also tries spin in the main method, and in the others if the gap is narrow. A gap is between the last filled and the first empty level there, a defect's included. The smooth cutoff is centred at 570 eV, or 510 eV in HSE06. The film is a bulk cell with no surfaces, whose plane is held at this strain from the same composition's stress-free polar phase (positive is tensile). It can stretch and shear out of that plane. The polar phase's long axis is a, its polar and spacer layers alternate along b, and its polar axis is c. Space groups are those of the pure oxides. The starting state was tested for a plateau by relaxing its atoms further, towards 0.001 eV/Å, and then its cell if they moved, and any fall of over 0.5 meV per formula unit was kept. The reversed states and any minimum on a route weren't tested so. The cations are in one fixed quasi-random arrangement. Coordinations are Hoppe's effective ones, with their weighted bond lengths. The dopants' and vacancies' sites aren't searched again in the reversed state, so it can differ in energy. Uniform reversal is a climbing elastic band on which the rows of anions along c are held in step, as is the ions' net shift along a and b. The atoms are otherwise free. A barrier is its top over the starting state. That top wasn't tested for a second unstable direction, so a lower way may lie beside it. The polarisation is half the charge that a reversal moves along c, by Berry phases. Those phases, and the images' and the reversed state's energies, are at (¼, ¼, ¼). The steepest slope is the field along c at which the band's own path would run downhill throughout. Nothing is relaxed in a field, so it only estimates the intrinsic coercive field. Real films switch by nuclei and moving walls, at lower fields. The free path holds no atoms, and its barrier depends on the cell's size. It was searched with PET-MAD, on which its way between the saddles rests. The other methods have only the saddle that is highest in the main one.", "known_errors": ["The checks against measurements give mean differences, for r²SCAN+rVV10 unless another method is named. Our marks were set beforehand. A value's is in brackets, and changes between compositions or stresses have to be within 50% of their size, with 80% going the right way.", "The polarisation by the tetragonal route, against spontaneous ones inferred from Y-doped HfO2 films: 12% off on 3 values (mark 20%). This met our marks.", "That polarisation, against √3 times the remanent one of (111) HfO2 films with Ce, Y or Zr: 2.1 times as large on 5 values (mark 20%); the changes are 46% off; 2 of 2 go the right way. This missed our marks. A remanent value counts only the part of a film that is polar and switches.", "The steepest slope of a uniform reversal's energy against its polarisation, on the route where it's least, against the coercive fields along c of (111) HfO2 films with Ce, Y or Zr: 7.7 times as large on 5 values (mark 50%). This missed our marks. Films switch by nuclei and moving walls.", "Barriers have no measured values. Other dopants weren't checked, nor the effects of vacancies or strain.", "VASP's r²SCAN+rVV10 differs by 4% on 22 barriers (of 74 meV per formula unit on average).", "In undoped crystals, on 24 barriers (of 106 meV per formula unit on average), the differences from the RPA are 5% for r²SCAN+rVV10, 7% for r²SCAN, 5% for PBEsol, 9% for LDA and 12% for HSE06.", "The free path is searched twice, the second time harder, and the lower sound one is kept. ", "Our DFT code warns that the Berry phases' mesh is coarse, but 2×2×4 k-points changed 15 polarisations by 0.3% at most.", "Another quasi-random arrangement of the dopants changed 48 uniform barriers by 11% on average, and 37 meV per formula unit at most."], "doubts": ["Some of these results are doubtful; see the notes after them."], "starting_state": {"r²SCAN+rVV10": {"a_b_c_A": [5.439, 5.229, 5.027], "angles_deg": [89.8, 90.2, 90.0], "volume_per_cation_site_A3": 35.74, "by_element": {"Y": {"coordination": 6.3, "bond_A": 2.286, "bader_charge_e": 2.25}, "Zr": {"coordination": 6.3, "bond_A": 2.152, "bader_charge_e": 2.69}, "O": {"coordination": 3.2, "bond_A": 2.159, "bader_charge_e": -1.35}}, "mean_anion_shifts_from_fluorite_A": {"tetragonal_along_a": 0.39, "polar_along_c": 0.227, "antipolar_along_c": 0.242}, "mean_stress_in_the_plane_GPa": 10.5}, "gap_eV": {"r²SCAN+rVV10": 3.74, "HSE06": 4.84}}, "uniform_reversal": {"by the tetragonal structure": {"motion": "The threefold oxygens go back through their fluorite sites, and the same layers end polar.", "barrier_meV_per_formula_unit": null, "polarisation_uC_per_cm2": {"r²SCAN+rVV10": 35.9, "PBEsol": 37.4, "LDA": 41.9}, "reversed_state's_energy_meV_per_formula_unit": {"r²SCAN+rVV10": 11.7, "PBEsol": 10.7, "LDA": 10.8}, "no_field": "The r²SCAN+rVV10 band left this route.", "r²SCAN+rVV10": {"tetragonal_minimum": "none, so the band may pass by other structures", "note": "A structure on the way lies below both polar states, so they're only metastable against it.", "anions'_mean_travel_against_the_cations_A": 0.445, "effective_charge_of_an_anion_over_that_travel_e": -1.83, "images": {"charge_switched_uC_per_cm2": [0.0, 4.4, 9.4, 14.7, 20.3, 25.8, 30.7, 34.9, 37.1, 38.2, 38.1, 38.0, 37.9, 37.8, 37.7, 37.8, 38.0, 38.1, 38.4, 41.1, 45.9, 50.3, 55.4, 60.6, 64.3, 69.1, 71.9], "energy_meV_per_formula_unit": [0.0, 2.3, 4.8, 1.9, -7.9, -23.3, -41.9, -59.9, -76.3, -65.4, -40.7, -20.2, -1.7, 11.5, 17.5, 15.3, 5.4, -10.0, -26.2, -34.7, -12.5, 1.6, 11.2, 15.6, 16.2, 13.9, 11.7], "largest_force_left_eV_per_A": 0.06}}, "top": {"r²SCAN+rVV10": {"a_b_c_A": [5.439, 5.229, 5.078], "angles_deg": [90.5, 95.7, 90.0], "volume_per_cation_site_A3": 35.93, "by_element": {"Y": {"coordination": 6.3, "bond_A": 2.272, "bader_charge_e": 2.25}, "Zr": {"coordination": 5.7, "bond_A": 2.121, "bader_charge_e": 2.68}, "O": {"coordination": 2.9, "bond_A": 2.129, "bader_charge_e": -1.35}}, "mean_anion_shifts_from_fluorite_A": {"tetragonal_along_a": 0.365, "polar_along_c": -0.008, "antipolar_along_c": -0.013}, "mean_stress_in_the_plane_GPa": 7.0}, "gap_eV": {"r²SCAN+rVV10": 4.23, "HSE06": 5.35}}}, "with the layers changing roles": {"motion": "The spacer layers turn polar as the polar ones turn into spacers. Halfway is the Pbcn structure, or the tetragonal one where the antipolar shift vanishes.", "no_band_to_a_reversed_state": "In r²SCAN+rVV10 the reversed state relaxed to a structure nearer to the monoclinic phase. It ended 0.09 Å rms from the pure monoclinic phase, with 0 atoms over 0.7 Å from its sites, and 11% of the way to the tetragonal phase."}, "across the cation planes": {"motion": "The threefold oxygens go on through a plane of cations, by the Pbcm structure. That moves charge the opposite way to the other two routes.", "barrier_meV_per_formula_unit": {"r²SCAN+rVV10": 145.7, "PBEsol": 146.4, "LDA": 128.9, "HSE06": 190.9}, "polarisation_uC_per_cm2": {"r²SCAN+rVV10": 72.3, "PBEsol": 71.6, "LDA": 68.6}, "steepest_slope_as_a_field_there_and_back_MV_per_cm": {"r²SCAN+rVV10": [14.6, 13.8], "PBEsol": [14.8, 14.0], "LDA": [14.1, 13.3]}, "reversed_state's_energy_meV_per_formula_unit": {"r²SCAN+rVV10": 3.6, "PBEsol": 3.4, "LDA": 3.1}, "r²SCAN+rVV10": {"anions'_mean_travel_against_the_cations_A": 0.785, "effective_charge_of_an_anion_over_that_travel_e": -2.09, "images": {"charge_switched_uC_per_cm2": [0.0, 9.0, 20.6, 35.1, 52.7, 72.1, 92.0, 109.8, 124.5, 135.7, 144.6], "energy_meV_per_formula_unit": [0.0, 8.2, 38.2, 84.5, 127.1, 145.6, 126.7, 82.7, 37.8, 11.0, 3.6], "largest_force_left_eV_per_A": 0.07}}, "top": {"r²SCAN+rVV10": {"a_b_c_A": [5.439, 5.229, 4.842], "angles_deg": [90.4, 90.0, 90.0], "volume_per_cation_site_A3": 34.43, "by_element": {"Y": {"coordination": 6.4, "bond_A": 2.302, "bader_charge_e": 2.24}, "Zr": {"coordination": 6.4, "bond_A": 2.169, "bader_charge_e": 2.67}, "O": {"coordination": 3.2, "bond_A": 2.165, "bader_charge_e": -1.34}}, "mean_anion_shifts_from_fluorite_A": {"tetragonal_along_a": 0.36, "polar_along_c": 0.597, "antipolar_along_c": 0.597}, "mean_stress_in_the_plane_GPa": 12.8}, "gap_eV": {"r²SCAN+rVV10": 3.2, "HSE06": 4.31}}}}, "lowest_free_path_found": {"search": "PET-MAD relaxed 8 paths, towards 2 reversed states. The one that was kept, by its r²SCAN+rVV10 top, began as the route by the tetragonal structure, taken as a moving front. It has 1 high summit in PET-MAD, of which r²SCAN+rVV10 refined 1.", "barrier_meV_per_formula_unit": {"r²SCAN+rVV10": 15.4, "PBEsol": 13.6, "LDA": 18.8}, "note": "Its rows of oxygen are in step at its top, as at a saddle of uniform reversal, though a single atom can lead the motion there. That top is lower than the bands above found.", "PET-MAD": {"deepest_well_on_the_way_under_both_polar_states_meV_per_formula_unit": 90}, "r²SCAN+rVV10": {"barrier_eV_per_cell": 0.49, "rows_of_oxygen_at_the_top": {"under a fifth of the way": 0, "on their way": 0, "over four fifths of the way": 8}}, "top": {"r²SCAN+rVV10": {"a_b_c_A": [5.439, 5.229, 5.048], "angles_deg": [90.3, 92.0, 90.0], "volume_per_cation_site_A3": 35.86, "by_element": {"Y": {"coordination": 6.3, "bond_A": 2.267, "bader_charge_e": 2.25}, "Zr": {"coordination": 6.1, "bond_A": 2.142, "bader_charge_e": 2.69}, "O": {"coordination": 3.1, "bond_A": 2.15, "bader_charge_e": -1.35}}, "mean_anion_shifts_from_fluorite_A": {"tetragonal_along_a": 0.391, "polar_along_c": -0.18, "antipolar_along_c": -0.222}, "mean_stress_in_the_plane_GPa": 8.9}, "gap_eV": {"r²SCAN+rVV10": 3.87, "HSE06": 4.98}}}, "changes": {"from": "ZrO2 with Y on 6.25% of the cation sites and compensating vacancies on 1.56% of the O sites, as a (001) film at 0% biaxial strain", "the barrier to uniform reversal across the cation planes, in meV per formula unit": {"r²SCAN+rVV10": 10.0, "PBEsol": 7.3, "LDA": -8.2, "HSE06": 23.3, "methods_agree_on_the_sign": "no among these, but the polar phase isn't kept in r²SCAN"}, "the barrier on the lowest free path found, in meV per formula unit": {"r²SCAN+rVV10": -12.6, "PBEsol": -14.1, "LDA": -4.9, "methods_agree_on_the_sign": "yes among these, but the polar phase isn't kept in r²SCAN", "note": "The two paths differ in kind, as only one has its rows in step at its top."}, "the polarisation that reverses by the tetragonal structure, in μC/cm²": {"r²SCAN+rVV10": -12.1, "PBEsol": -11.4, "LDA": -8.3, "methods_agree_on_the_sign": "yes among these, but the polar phase isn't kept in r²SCAN"}, "the polarisation that reverses across the cation planes, in μC/cm²": {"r²SCAN+rVV10": 5.7, "PBEsol": 5.1, "LDA": 1.8, "methods_agree_on_the_sign": "yes among these, but the polar phase isn't kept in r²SCAN"}}, "r²SCAN+rVV10_structure_at_the_top_across_the_cation_planes": {"cell_A": [[10.878, 0.0, 0.0], [0.0, 10.457, 0.0], [0.006, -0.067, 9.684]], "fractional_positions": {"Y": "0.0116 0.0048 0.9742; 0.2345 0.5178 0.2212", "Zr": "0.0152 0.0072 0.4734; 0.9834 0.2438 0.2286; 0.9812 0.2407 0.7238; 0.0136 0.5088 0.9720; 0.0174 0.5100 0.4714; 0.9853 0.7428 0.2211; 0.9824 0.7361 0.7279; 0.2363 0.0147 0.2234; 0.2297 0.0005 0.7257; 0.2592 0.2354 0.9649; 0.2617 0.2370 0.4891; 0.2351 0.5070 0.7219; 0.2660 0.7432 0.9685; 0.2658 0.7431 0.4780; 0.5152 0.0082 0.9754; 0.5172 0.0069 0.4690; 0.4939 0.2426 0.2259; 0.4899 0.2291 0.7201; 0.5141 0.5146 0.9853; 0.5145 0.5127 0.4651; 0.4854 0.7471 0.2272; 0.4858 0.7396 0.7260; 0.7377 0.0121 0.2241; 0.7343 0.0068 0.7226; 0.7643 0.2398 0.9732; 0.7697 0.2461 0.4758; 0.7373 0.5126 0.2277; 0.7286 0.5057 0.7189; 0.7657 0.7394 0.9721; 0.7674 0.7420 0.4780", "O": "0.1331 0.1611 0.1017; 0.1286 0.1518 0.3505; 0.1212 0.1413 0.6003; 0.1250 0.1491 0.8431; 0.0518 0.4225 0.2293; 0.1930 0.4191 0.4711; 0.0588 0.4196 0.7229; 0.1896 0.4183 0.9729; 0.1237 0.6543 0.0962; 0.1236 0.6565 0.3518; 0.1257 0.6430 0.6000; 0.1256 0.6427 0.8479; 0.0594 0.9255 0.2260; 0.1953 0.9248 0.4839; 0.0569 0.9166 0.7244; 0.2057 0.9256 0.9635; 0.3751 0.1085 0.1008; 0.3715 0.1132 0.3481; 0.3791 0.0995 0.5981; 0.3786 0.1068 0.8494; 0.4280 0.3361 0.4273; 0.3104 0.3227 0.7117; 0.4204 0.3416 0.0348; 0.3814 0.6203 0.0981; 0.3817 0.6154 0.3503; 0.3757 0.6004 0.5981; 0.3748 0.5964 0.8497; 0.3105 0.8369 0.2290; 0.4444 0.8298 0.4769; 0.3061 0.8201 0.7242; 0.4469 0.8285 0.9663; 0.6245 0.1499 0.0999; 0.6287 0.1514 0.3495; 0.6254 0.1456 0.5965; 0.6212 0.1464 0.8504; 0.5585 0.4321 0.2300; 0.6913 0.4256 0.4775; 0.5533 0.4120 0.7166; 0.6836 0.4173 0.9735; 0.6263 0.6498 0.0998; 0.6290 0.6524 0.3498; 0.6237 0.6473 0.5989; 0.6224 0.6422 0.8485; 0.5562 0.9310 0.2266; 0.6939 0.9236 0.4742; 0.5573 0.9220 0.7225; 0.6942 0.9240 0.9730; 0.8680 0.1136 0.1029; 0.8773 0.1023 0.3505; 0.8758 0.0994 0.5984; 0.8646 0.1083 0.8459; 0.8061 0.3310 0.2389; 0.9463 0.3257 0.4764; 0.8044 0.3262 0.7125; 0.9384 0.3294 0.9697; 0.8732 0.5984 0.0997; 0.8764 0.6072 0.3499; 0.8754 0.6010 0.5989; 0.8704 0.5939 0.8473; 0.8094 0.8315 0.2217; 0.9425 0.8282 0.4790; 0.8052 0.8242 0.7261; 0.9429 0.8079 0.9709"}}, "notes_on_the_results": {"doubts": ["In r²SCAN, the polar phase relaxed to a structure nearer to the monoclinic phase. It ended 0.10 Å rms from the pure monoclinic phase, with 0 atoms over 0.7 Å from its sites, and 12% of the way to the tetragonal phase.", "The structure found as the top of the route by the tetragonal structure lies no higher than an end of its path in HSE06 (5.1 meV per formula unit), so it's no top there, and isn't given as a barrier.", "In r²SCAN+rVV10 the band by the tetragonal structure falls into another phase, and has its top between two forms of that, so its top (17.8 meV per formula unit) isn't counted as this route's barrier, and nor are the other methods'.", "In PET-MAD the free path passes through a structure 90 meV per formula unit below both polar states. The barrier that is given counts from the start, and the climb out of that structure is larger.", "The structure found as the free path's top lies no higher than an end of its path in HSE06 (8.7 meV per formula unit), so it's no top there, and isn't given as a barrier."]}, "run_times": ["tighter r²SCAN+rVV10 relaxations of the phases in our DFT code, 5 runs (95 atoms): 47 to 219 s each on 8 vCPUs (AMD EPYC, Intel Xeon).", "one route's r²SCAN+rVV10 relaxations and elastic bands in our DFT code, with starts and steps from PET-MAD, 3 runs (95 atoms): 306 to 2,529 s each on 8 vCPUs (AMD EPYC).", "a search for paths with PET-MAD, and its r²SCAN+rVV10 saddles in our DFT code, 2 runs (95 atoms): 1,260 to 1,361 s each on 16 vCPUs (Intel Xeon).", "r²SCAN+rVV10 single points in our DFT code, with a search for lower electronic states and Bader charges (95 atoms): 1,503 s on 8 vCPUs (Intel Xeon).", "the phases, bands and saddle relaxed again in r²SCAN, in our DFT code, with steps from PET-MAD (95 atoms): 622 s on 8 vCPUs (Intel Xeon).", "tighter r²SCAN relaxations of the phases in our DFT code (95 atoms): 149 s on 8 vCPUs (AMD EPYC).", "r²SCAN single points in our DFT code, with a search for lower electronic states (95 atoms): 383 s on 8 vCPUs (Intel Xeon).", "the phases, bands and saddle relaxed again in PBEsol, in our DFT code, with steps from PET-MAD (95 atoms): 1,592 s on 8 vCPUs (Intel Xeon).", "tighter PBEsol relaxations of the phases in our DFT code (95 atoms): 174 s on 8 vCPUs (AMD EPYC).", "PBEsol single points in our DFT code, with a search for lower electronic states (95 atoms): 86 s on 8 vCPUs (AMD EPYC).", "the phases, bands and saddle relaxed again in LDA, in our DFT code, with steps from PET-MAD (95 atoms): 1,402 s on 8 vCPUs (Intel Xeon).", "tighter LDA relaxations of the phases in our DFT code (95 atoms): 100 s on 8 vCPUs (AMD EPYC).", "LDA single points in our DFT code, with a search for lower electronic states (95 atoms): 69 s on 8 vCPUs (AMD EPYC).", "HSE06 single points in our DFT code, with a search for lower electronic states (95 atoms): 3,642 s on 16 vCPUs (Intel Xeon).", "r²SCAN+rVV10 single points in our DFT code, with a search for lower electronic states and Berry phases (95 atoms): 3,286 s on 8 vCPUs (Intel Xeon).", "PBEsol single points in our DFT code, with a search for lower electronic states and Berry phases (95 atoms): 451 s on 8 vCPUs (AMD EPYC).", "LDA single points in our DFT code, with a search for lower electronic states and Berry phases (95 atoms): 547 s on 8 vCPUs (Intel Xeon).", "HSE06 single points in our DFT code, with a search for lower electronic states (95 atoms): 12 s on one H100."]}